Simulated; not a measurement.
{"formula": "K3VO2(SO4)2", "space_group": "P2_1", "property": "orbital make-up of the electronic states", "method": {"name": "r²SCAN, with Löwdin's projections of the states", "program": "our DFT code", "known_error": "In our tests on 61 crystals, our DFT code and VASP agreed within 0.05 eV on a centre and 1 point on a share nine times in ten, but another choice of orbitals often changes a share by 10 to 60% of itself, and typically moves a centre by 0.1 eV, or by 0.3 for an early metal's d and 0.7 for a metal's p."}, "notes": ["Our DFT code projects the states on free atoms' orbitals, made orthogonal by Löwdin's method, and our own script averages over energy, so counts and shares are approximate.", "A shell's centre is the mean energy of the middle 80% of its filled states, over all its element's atoms, and its marks are the means around their 10% and 90% points. Its count includes its share of the bonds, so a formally empty shell has one too.", "What a shell has below the lowest energy that is counted, as in the 2s bands of N, O and F, is left out, so its count can be short.", "Energies are from the valence-band top, and states are counted down to −12 eV, or −17 for K 3p. A shell may have gaps between its marks, so its centre is a mean and needn't be a level. Weight in a distant band can pull a mark far out, and the centre too.", "The shares of the highest filled and the lowest empty state are means over any states that are degenerate with them. Those within 0.3 eV can differ, since a flatter band nearby can outweigh that state.", "The rest of the states lies in shells that aren't named, such as most elements' outer s, or in no orbital, as between the atoms. Most metals' empty p shells aren't projected on, so their neighbours' counts and shares take in part of that weight.", "The remaining notes are on the crystal's structure and ground state.", "In a chromate or an alkali metal's vanadate, the gap in r²SCAN can be too wide, as four were by 15 to 23% in our tests."], "structure": {"cell": {"a": 7.369, "b": 7.23, "c": 10.007, "beta": 104.27}, "sites": [["K", "2a", 0.0128, 0, 0.2333], ["K", "2a", 0.2856, 0.5651, 0.4508], ["K", "2a", 0.4157, 0.2628, 0.0901], ["V", "2a", 0.2497, -0.0112, 0.6462], ["S", "2a", 0.0525, 0.9662, 0.8452], ["S", "2a", 0.4642, 0.2995, 0.7537], ["O", "2a", 0.0572, 0.1334, 0.7586], ["O", "2a", 0.0788, 0.9517, 0.5121], ["O", "2a", 0.1198, 0.0033, 0.9912], ["O", "2a", 0.1294, 0.3751, 0.1923], ["O", "2a", 0.1938, 0.8403, 0.7964], ["O", "2a", 0.3268, 0.2379, 0.6162], ["O", "2a", 0.3611, 0.8499, 0.2794], ["O", "2a", 0.3783, 0.4535, 0.81], ["O", "2a", 0.4224, 0.8598, 0.6267], ["O", "2a", 0.4768, 0.1321, 0.8406]], "relaxed_in": "r²SCAN", "starting_structure": "a calculated one from the Materials Project"}, "values": {"filled_shells": {"K 3p": {"electrons_per_atom": 6.0, "centre_eV": -10.76, "lower_mark_eV": -10.9, "upper_mark_eV": -10.6}, "V 3d": {"electrons_per_atom": 3.0, "centre_eV": -2.61, "lower_mark_eV": -4.7, "upper_mark_eV": -1.5}, "S 3p": {"electrons_per_atom": 1.2, "centre_eV": -5.89, "lower_mark_eV": -6.5, "upper_mark_eV": -3.8}, "O 2p": {"electrons_per_atom": 4.9, "centre_eV": -2.41, "lower_mark_eV": -6.2, "upper_mark_eV": -0.3}}, "shares_within_0.3_eV_of_the_valence_band_top_percent": {"O 2p": 99, "the rest": 1}, "shares_within_0.3_eV_of_the_conduction_band_bottom_percent": {"V 3d": 68, "O 2p": 28, "S 3p": 1, "the rest": 4}, "shares_of_the_highest_filled_state_percent": {"O 2p": 99, "the rest": 1}, "shares_of_the_lowest_empty_state_percent": {"V 3d": 69, "O 2p": 27, "the rest": 4}}, "ground_state": {"method": "r²SCAN", "program": "our DFT code", "energy_above_hull_meV_per_atom": 7, "magnetic_order": "none"}, "notes_on_the_results": {"notes": ["The highest energy at which K 3p holds most of the states is −10.58 eV, and the next band begins 1.80 eV above that."]}, "run_times": {"this_property": ["Our DFT code, r²SCAN single point with density of states (32 atoms, 48 k-points, 384-point k-mesh for the density of states): 2.5 min on 16 vCPUs (AMD EPYC)."]}}